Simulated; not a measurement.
{"formula": "NiPtF6", "space_group": "R-3", "property": "lattice thermal conductivity", "of": {"temperature_K": 300}, "method": {"name": "the phonons' Boltzmann equation with three-phonon, four-phonon and isotope scattering but none by spins, and wave-like tunnelling between branches, on forces from r²SCAN+U", "program": "The DFT code, phono3py 4.13 and FourPhonon 1.3, with our own scripts for the force constants", "known_error": "In our test of r²SCAN near 300 K on 44 crystals that are bonded in three dimensions, it lay typically 13% above single crystals' measured values and 50% above polycrystals', and one in ten was off by a factor of 2. None of those was a metal or a magnet, or held hydrogen."}, "notes": ["The crystal is taken as perfectly ordered, and any mixing of its elements on one kind of site, as in a solid solution, would usually lower the conductivity, and greatly if their masses differ widely.", "The conductivity is a mean over directions, for the perfect lattice as it is at 0 K, whether or not that survives to this temperature.", "The force constants were fitted to the forces in 170 randomly displaced supercells, with Born charges found by perturbation theory with PBEsol+U, on the crystal as relaxed in that, with a U of 6.2 eV on Ni.", "The forces are those of the ferromagnetic state that was calculated, at 0 K. Heat that the spins carry is left out, and so is their scattering of phonons. That scattering would lower the lattice's part, above all where the spins are disordered. In our test at 300 K, MnF₂, MnO and MnTe, and NiO and Fe₂O₃ with a U, came out at 0.7 to 1.4 times their measured conductivities, but Cr₂O₃ at 3.4 times.", "The strongest bonds set the cubic forces' share, which says little of a loosely held atom.", "The carriers' medians are weighted by the heat that each mode carries, and that of the free path needn't be the product of the other two. These medians follow whichever modes still carry the heat, so more scattering can raise them.", "Branches are counted from the lowest at each wavevector.", "The phonons' mesh has 1,089 wavevectors, and a listed mode's share of the heat is that of all its equivalent wavevectors together. The modes nearest Γ also stand for the longer waves that the mesh misses, so their shares, and those of the lowest frequencies, depend on the mesh.", "Tunnelling between branches is in the conductivity, and is left out of the shares of the heat and of the medians.", "The grains' walls are taken to scatter every phonon. The values by axis within one grain have the bulk crystal's tunnelling.", "The heat capacity and the diffusivity too are the vibrations' alone.", "Wavevectors q are in the reciprocal axes of the conventional cell.", "The values leave out spin–orbit coupling.", "The remaining notes are on the crystal's structure and ground state.", "In our tests on five chlorides and bromides, the gap in r²SCAN with a U was up to 1.5 eV too narrow. We have tested no fluoride, whose gap may be several eV too narrow.", "With spin–orbit coupling a gap in r²SCAN+U is usually too narrow, so it needn't be nearer the real one than the gap without.", "r²SCAN+U can choose the wrong magnetic order, or give one to a crystal that really has none."], "structure": {"cell": {"a": 4.925, "c": 13.67}, "sites": [["Ni", "3a", 0, 0, 0], ["Pt", "3b", 0, 0, 0.5], ["F", "18f", 0.0061, 0.35, 0.2492]], "relaxed_in": "r²SCAN+U (U = 2.4 eV on Ni)", "starting_structure": "a measured one from the Crystallography Open Database"}, "values": {"conductivity_W_per_m_K": 11, "conductivity_by_axis_W_per_m_K": {"a": 10, "b": 10, "c": 14}, "isotopically_pure_conductivity_W_per_m_K": 11, "conductivity_in_100_nm_grains_W_per_m_K": 7.6, "conductivity_by_axis_within_one_100_nm_grain_W_per_m_K": {"a": 6.8, "b": 6.8, "c": 9.2}, "frequency_below_which_heat_is_carried_in_100_nm_grains_cm-1": {"50%": 73, "90%": 188}, "percent_of_heat_by_the_lowest_three_branches_in_100_nm_grains": 82, "lattice_thermal_diffusivity_mm2_per_s": 4.0, "isochoric_heat_capacity_MJ_per_m3_K": 2.8, "heat_carriers": {"median_free_path_nm": 34, "median_speed_km_per_s": 2.8, "median_lifetime_ps": 12, "percent_of_heat_capacity_that_carries_half_the_heat": 2.3}, "frequency_below_which_heat_is_carried_cm-1": {"50%": 61, "90%": 160}, "percent_of_heat_by_frequency_cm-1": {"0 to 25": 14, "25 to 50": 26, "50 to 75": 24, "75 to 100": 20, "100 to 125": 4, "125 to 150": 2, "150 to 175": 2, "175 to 200": 3, "200 to 225": 1, "over 225": 5}, "percent_of_heat_by_branch": {"1": 35, "2": 32, "3": 20, "4": 1, "5": 1, "6": 3, "7 to 24": 8}, "modes_that_carry_the_most_heat": [{"branch": 2, "at": "q = (1/11, 0, 0)", "equivalent_wavevectors": 6, "frequency_cm-1": 17, "speed_km_per_s": 3.6, "lifetime_ps": 93, "percent_of_heat": 4.5}, {"branch": 3, "at": "q = (1/11, 0, 0)", "equivalent_wavevectors": 6, "frequency_cm-1": 27, "speed_km_per_s": 4.5, "lifetime_ps": 38, "percent_of_heat": 2.7}, {"branch": 1, "at": "q = (1/11, 0, 0)", "equivalent_wavevectors": 6, "frequency_cm-1": 17, "speed_km_per_s": 3.2, "lifetime_ps": 70, "percent_of_heat": 2.7}, {"branch": 2, "at": "q = (0, 1/11, 1/3)", "equivalent_wavevectors": 6, "frequency_cm-1": 22, "speed_km_per_s": 2.8, "lifetime_ps": 86, "percent_of_heat": 2.4}, {"branch": 1, "at": "q = (0, 1/11, 1/3)", "equivalent_wavevectors": 6, "frequency_cm-1": 21, "speed_km_per_s": 2.5, "lifetime_ps": 64, "percent_of_heat": 1.4}, {"branch": 3, "at": "q = (1/11, 0, 1/3)", "equivalent_wavevectors": 6, "frequency_cm-1": 43, "speed_km_per_s": 4.0, "lifetime_ps": 22, "percent_of_heat": 1.3}, {"branch": 2, "at": "q = (1/11, 1/11, 1/3)", "equivalent_wavevectors": 6, "frequency_cm-1": 34, "speed_km_per_s": 3.3, "lifetime_ps": 41, "percent_of_heat": 1.2}, {"branch": 3, "at": "q = (0, 0, 1/3)", "equivalent_wavevectors": 2, "frequency_cm-1": 32, "speed_km_per_s": 4.0, "lifetime_ps": 47, "percent_of_heat": 1.2}], "heat_capacity_weighted_anharmonic_linewidth_percent_of_frequency": 2.2, "cubic_forces_at_classical_thermal_displacements_percent_of_harmonic": 17, "four_phonon_percent_of_heat_carrying_phonons_scattering": 7, "tunnelling_percent_of_conductivity": 3}, "ground_state": {"method": "r²SCAN+U", "program": "dft", "energy_above_hull_meV_per_atom": 0, "magnetic_order": "ferromagnetic"}, "notes_on_the_results": {"notes": ["The conductivity would be 8% higher without four-phonon scattering, and 1% lower in the relaxation-time approximation.", "Our own correction for the longest sound waves, which phono3py's mesh samples poorly, gives 9% of the conductivity.", "Tunnelling isn't calculated again for the mean values without four-phonon scattering, with one isotope of each element and in grains, but is held at 0.29 W/(m K).", "By the fitted force constants, the lowest optical mode at Γ is 156 cm⁻¹, with 100% of its kinetic energy on F; and the lowest mode of the waves that double the cell, at q = (0, 1/2, 1), is 73 cm⁻¹, with 60% of its kinetic energy on Pt, 25% on F and 16% on Ni.", "A separate calculation of its harmonic spectrum, by frozen waves, found no imaginary mode at its own wavevectors."]}, "run_times": {"this_property": ["Drawing of randomly displaced supercells: 2 s on 4 vCPUs (AMD EPYC).", "r²SCAN+U single point, 120 runs (spin-polarised): from 11 s (32 atoms, 12 k-points) to 34 s (40 atoms, 16 k-points) on 16 vCPUs, summing to 33 min.", "r²SCAN+U single point, 54 runs (spin-polarised): from 22 s (24 atoms, 9 k-points) to 46 s (40 atoms, 6 k-points) on 4 vCPUs (AMD EPYC), summing to 27 min.", "PBEsol+U single point, 2 runs (8 atoms, spin-polarised): 7 s (100 k-points) and 12 s (432 k-points) on 4 vCPUs (AMD EPYC).", "PBEsol+U relaxation (8 atoms, 100 k-points, spin-polarised, 6 steps): 10 s on 4 vCPUs (AMD EPYC).", "PBEsol+U single point with band energies, 3 runs (8 atoms, 432 k-points, spin-polarised): from 10 s (bands at 30 k-points) to 14 s (bands at 138 k-points) on 4 vCPUs (AMD EPYC), summing to 35 s.", "PBEsol+U DFPT permittivity and Born charges with their ground state (8 atoms, 196 k-points, 256-point k-mesh for the field's response in a reduced basis, 840-point k-mesh for the sum of the electric susceptibility, spin-polarised): 2.0 min on 16 vCPUs (AMD EPYC).", "phono3py and FourPhonon, phonon Boltzmann transport with three-phonon scattering and randomly sampled four-phonon processes, after a fit of force constants to given forces (8 atoms, 1,089 three-phonon q-points): 3.2 min on 16 vCPUs (AMD EPYC).", "Together these used 12 vCPU-hours."]}}